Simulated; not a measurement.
{"formula": "Ca2RuO4", "space_group": "I4/mmm", "property": "magnetocrystalline anisotropy and orbital moments", "method": {"name": "r²SCAN with spin–orbit coupling, by second variation with a local stand-in for r²SCAN's exchange–correlation kernel in the spins' response", "program": "dft", "known_error": "On 20 ferromagnetic metals in our tests, given their measured structures and orders, it had the measured easy direction for 15 and the anisotropy constant within a factor of two for 10, but another order can reverse its sign."}, "notes": ["These values belong to the calculated collinear order, which may well not be the real one, and another order would have others.", "The finest k-mesh has 4,096 points, with 60 empty bands and a smearing of 0.1 eV.", "An element's sites are numbered as they come in the structure.", "The remaining notes are on the crystal's structure and ground state.", "Without a U, r²SCAN can turn an insulating oxide or halide with moments into a metal.", "r²SCAN can give a metal moments that are too large, or that the real one lacks, and can choose the wrong order."], "caution": "The crystal's structure or ground state is in some doubt; see the notes after the results.", "structure": {"cell": {"a": 3.832, "c": 12}, "sites": [["Ca", "4e", 0, 0, 0.3527], ["Ru", "2a", 0, 0, 0], ["O", "4c", 0, 0.5, 0], ["O", "4e", 0, 0, 0.1688]], "relaxed_in": "r²SCAN", "starting_structure": "a calculated one from the Open Quantum Materials Database"}, "values": {"anisotropy_constant_MJ_per_m3": null}, "ground_state": {"method": "r²SCAN", "program": "dft", "energy_above_hull_meV_per_atom": 75, "magnetic_order": "ferromagnetic", "kind_of_order_is_decided_in_this_method": false}, "notes_on_the_results": {"notes": ["None of the figures below is given as a value, since it is an oxide or a halide that comes out as a metal, which is often false and then spoils the anisotropy.", "Spin–orbit coupling is added to the collinear state by second variation. In r²SCAN the spin moments within atomic spheres are Ru 1.08, O1 0.19, O2 0.04 μB. The net spin moment gives μ₀M = 0.26 T.", "The easy axis comes out as c. Spins at right angles to it, along a, cost 1.43 meV per magnetic atom more, so K = 2.61 MJ/m³, to within about 0.16 from the k-points and their smearing.", "Orbital moments within atomic spheres, in second variation, with the spins along c and then along a, and positive where parallel to the atom's spin: Ru 0.038 and 0.025; O1 0.006 and 0.004; O2 0.006 and 0.002 μB.", "The remaining notes are on the crystal's structure and ground state.", "Another structure of this formula, a measured one (COD 1526044) in space group Pbca, lies 55 meV per atom below the crystal.", "The magnetic order is undecided, since the lowest states are too close to rank with confidence.", "The Ru ions lie on a symmetry axis and, by a rough count from the net moment, may have their d level partly filled, and no run started from a Jahn–Teller distortion that alternates from ion to ion. So r²SCAN could have missed a gap that needs such a distortion, or an order of the orbitals or charges.", "The ground state leaves out spin–orbit coupling, which is strong on Ru, and can change or remove the moments, and with them the order and any gap."]}, "run_times": {"this_property": ["r²SCAN single point with force-theorem magnetic anisotropy (7 atoms, 512 k-points, spin-polarised): 52 s on 4 vCPUs (AMD EPYC).", "r²SCAN single point with force-theorem magnetic anisotropy (7 atoms, 512 k-points, 4,096-point k-mesh for the non-self-consistent bands, spin-polarised): 36 s on 16 vCPUs (AMD EPYC).", "pymatgen, Ewald sums of magnetic dipoles: 1 s on 4 vCPUs (AMD EPYC).", "Together these used 13 vCPU-minutes."]}}